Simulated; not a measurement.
{"formula": "C12H16F6O6", "space_group": "P2_12_12", "property": "relaxed structure and formation energy", "method": {"name": "r²SCAN+rVV10", "program": "dft", "known_error": "On molecular and organic crystals with hydrogen in our tests, none with a Hubbard U, it put 14 formation energies 0.1 eV per atom below their measured enthalpies, and made volumes 5% too small, on average. Its competing phases and elements may have used any of our builds. Put on one zero, their energies agreed within 0.13 meV per atom in nine of ten, but about one magnetic run in fifty ended in another state."}, "notes": ["The hull is built from a list of measured and predicted phases of these elements, in the same method. Most of those were relaxed by a learned potential and then loosely by DFT, which in a few left the potential's cell as it was.", "The formation energy leaves out zero-point energy, which matters with so much hydrogen.", "The cohesive energy is relative to free atoms, and not to free molecules.", "An organic compound can lie far above the hull and still keep, since its bonds change only over high barriers.", "The groups are judged by their atoms' distances, and leave out bonds to metals.", "A label such as C1 counts that element's sites, in the structure's order.", "The formation energy is relative to graphite, H₂ molecules, O₂ molecules and F₂ molecules.", "Our list of phases has no other structure of this formula, so none was compared.", "In a crystal of molecules, the gap in r²SCAN+rVV10 was typically 35 to 45% narrower than by G₀W₀ in our tests."], "values": {"formation_energy_eV_per_atom": -0.747, "energy_above_hull_meV_per_atom": 242, "cohesive_energy_eV_per_atom": 4.55, "band_gap_eV": 5.76, "gap_is_direct": true, "least_direct_gap_eV": 5.76, "density_g_per_cm3": 1.65, "volume_Å3_per_atom": 9.29, "magnetic_order": "none", "covalent_groups_of_non_metals_per_formula_unit": {"C12H16F6O6": 1}, "dimensions_of_bonding": 0, "is_polar": false, "nearest_neighbours_Å": {"H–O": 0.98, "C–H": 1.09, "C–O": 1.21, "C–F": 1.34}, "neighbours": {"C1 and C4": "2 H at 1.09 to 1.10 Å (106° apart) and 2 C at 1.51 to 1.52 Å (C–C–C 112 to 114°)", "C2": "3 F (2 at 1.34 and 1 at 1.35 Å) and 1 C at 1.53 Å", "C3": "1 H at 1.09 Å, 1 O at 1.39 Å and 2 C at 1.53 Å", "C5": "2 H at 1.09 Å (110° apart), 1 O at 1.46 Å and 1 C at 1.51 Å (O–C–C 111°)", "C6": "2 O at 1.21 and 1.32 Å (126° apart) and 1 C at 1.53 Å", "H1, H3, H4, H5, H6, H7 and H8": "1 C at 1.09 to 1.10 Å", "H2": "1 O at 0.98 Å, facing 1 O at 1.98 Å (O–H···O 142°)", "O1": "1 C at 1.21 Å", "O2": "2 C at 1.32 and 1.46 Å (117° apart)", "O3": "1 H at 0.98 Å and 1 C at 1.39 Å", "F1, F2 and F3": "1 C at 1.34 to 1.35 Å"}, "lowest_mixture_of_other_formulas": [{"formula": "(H3O)F", "space_group": "Pnma", "share_of_atoms": 0.5, "formation_energy_eV_per_atom": -1.363, "structure_is_from": "the Materials Project"}, {"formula": "C", "share_of_atoms": 0.287}, {"formula": "(H3O)(HF)F", "space_group": "P2_1/c", "share_of_atoms": 0.175, "formation_energy_eV_per_atom": -1.46, "structure_is_from": "the Materials Project"}, {"formula": "CO2", "space_group": "Pa-3", "share_of_atoms": 0.037, "formation_energy_eV_per_atom": -1.384, "structure_is_from": "the Materials Project"}], "energy_above_that_mixture_meV_per_atom": 242}, "structure": {"cell": {"a": 4.938, "b": 19.305, "c": 7.799}, "sites": [["C", "4c", 0.0183, 0.1006, 0.409], ["C", "4c", 0.0315, 0.3987, 0.1001], ["C", "4c", 0.0555, 0.3218, 0.1465], ["C", "4c", 0.107, 0.9716, 0.4092], ["C", "4c", 0.1872, 0.8416, 0.4074], ["C", "4c", 0.2561, 0.813, 0.7], ["H", "4c", 0.0928, 0.7907, 0.4009], ["H", "4c", 0.0117, 0.2618, 0.9488], ["H", "4c", 0.1474, 0.6956, 0.1832], ["H", "4c", 0.154, 0.107, 0.5186], ["H", "4c", 0.143, 0.1073, 0.2943], ["H", "4c", 0.2379, 0.9774, 0.2964], ["H", "4c", 0.2377, 0.9777, 0.5217], ["H", "4c", 0.1671, 0.3469, 0.6963], ["O", "4c", 0.0454, 0.781, 0.7088], ["O", "4c", 0.1455, 0.3433, 0.4378], ["O", "4c", 0.1607, 0.2851, 0.0077], ["F", "4c", 0.1107, 0.5661, 0.2173], ["F", "4c", 0.0957, 0.5937, 0.9488], ["F", "4c", 0.2237, 0.9287, 0.9151]], "relaxed_in": "r²SCAN+rVV10", "before_relaxation": {"source": "a measured one from the Crystallography Open Database", "space_group": "P2_12_12", "cell": {"a": 5.074, "b": 19.752, "c": 7.891}, "sites": [["C", "4c", 0.0341, 0.0982, 0.4153], ["C", "4c", 0.0525, 0.3929, 0.094], ["C", "4c", 0.0801, 0.3195, 0.1504], ["C", "4c", 0.0985, 0.971, 0.4155], ["C", "4c", 0.1566, 0.843, 0.4129], ["C", "4c", 0.2267, 0.8136, 0.7017], ["H", "4c", 0.0588, 0.8008, 0.4077], ["H", "4c", 0.0679, 0.267, 0.95], ["H", "4c", 0.0925, 0.6981, 0.1848], ["H", "4c", 0.1444, 0.1019, 0.5153], ["H", "4c", 0.1479, 0.1014, 0.3169], ["H", "4c", 0.2102, 0.9748, 0.3162], ["H", "4c", 0.21, 0.9747, 0.5149], ["H", "4c", 0.2335, 0.3459, 0.6874], ["O", "4c", 0.0194, 0.7843, 0.7123], ["O", "4c", 0.1761, 0.3431, 0.4354], ["O", "4c", 0.1776, 0.281, 0.0151], ["F", "4c", 0.076, 0.5698, 0.2084], ["F", "4c", 0.082, 0.6028, 0.9501], ["F", "4c", 0.2143, 0.922, 0.9329]]}}, "measured": ["Measured at 120 K: a = 5.074 Å, b = 19.752 Å and c = 7.891 Å (Takahashi et al., CrystEngComm, 2006; COD 7203129). The relaxed volume is 6.0% smaller. In the measured cell, the relaxed fractional coordinates put every atom but H within 0.21 Å of its measured place, and every H within 0.35 Å. A measured place of H is often rough, above all where it was found with X-rays, which hardly see H and put it too near the atom that it is bonded to."], "notes_on_the_results": {"notes": ["DFT reaches this structure both by itself and after a learned potential has taken the relaxation's first steps. No distortion of lower symmetry was looked for, except any that an order of spins or orbitals brings, so the crystal may be unstable against one.", "Its volume ends 6% smaller than in the measured structure from which it began. The calculation leaves out thermal and zero-point expansion.", "The strongest bonds, judged by their lengths, form separate C₁₂H₁₆O₆F₆ groups, and the shortest contact between those is H–O at 1.98 Å. Between atoms other than H it is F–F at 2.78 Å.", "No moments survive from a start with parallel spins.", "The band gap is direct, at a point near k = (0.43, 0, 0). The valence bands are as high at a point near k = (0.29, 0, 0), to within 0.01 eV. Here k is in the reciprocal axes of the conventional cell."]}, "run_times": {"relaxation_and_ground_state": ["The learned potential PET-MAD, first guess at the structure, which DFT may not use (80 atoms): 67 s on 4 vCPUs (AMD EPYC).", "r²SCAN+rVV10 single point, 2 runs (80 atoms, spin-polarised): 16 s (12 k-points) and 19 s (18 k-points) on 16 vCPUs (AMD EPYC).", "r²SCAN+rVV10 relaxation, 5 runs (80 atoms): from 13 s (18 k-points, 2 steps) to 69 s (48 k-points, 2 steps) on 16 vCPUs, summing to 3.1 min.", "r²SCAN+rVV10 single point with band energies, 2 runs (80 atoms, 18 k-points): 28 s (bands at 40 k-points) and 76 s (bands at 27 k-points) on 16 vCPUs.", "Together these used 91 vCPU-minutes."]}}